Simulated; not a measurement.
{"formula": "PtAsTe4", "space_group": "C2/m", "property": "one free layer's structure and bands, and the energy to peel it off the crystal", "method": {"name": "r²SCAN+rVV10", "program": "dft", "known_error": "In our tests its exfoliation energies lay within the wide scatter of measurements for three crystals and 35% under the one measurement for a fourth, and of gapless layers only graphene has been compared, whose work function it put 0.3 eV too low."}, "notes": ["Energies are for each Å² that the layer has in the crystal.", "The layer's values leave out spin–orbit coupling.", "The shortest contact between the crystal's layers is Te–Te.", "The layer was relaxed with about 14 Å of vacuum between its images, keeping its symmetry, and wasn't tested for distortions or unstable vibrations. Its cell is converged to about 0.3% by its stress, with any steps made between relaxations in fixed cells.", "The space group and the ground state are the bulk crystal's, as are the sizes of the errors in the later notes, though their warnings about the method hold for the layer too."], "caution": "Some of these results are doubtful; see the notes after them.", "values": {"exfoliation_energy_meV_per_Å2": 26.2, "exfoliation_energy_meV_per_atom": 124, "exfoliation_energy_without_relaxing_the_layer_meV_per_Å2": 34.3, "exfoliation_energy_from_a_better_stacking_meV_per_Å2": 27.1, "layer_band_gap_eV": 0.0, "layer_states_at_fermi_level_per_eV_per_atom": 0.52, "layer_work_function_eV": 4.97, "layer_magnetic_order": "none", "layer_thickness_between_outermost_nuclei_Å": 3.25, "layer_strain_when_freed_percent": {"least": -4.3, "greatest": -4.0}, "layer_spacing_in_the_crystal_Å": 5.53, "shortest_contact_between_layers_Å": 3.24}, "structure": {"free_layer": {"layer_group_in_its_standard_setting": "p2/m11", "cell": {"a": 3.913, "b": 6.668, "gamma": 90.0}, "columns": ["element", "x", "y", "height_Å"], "atoms": [["Pt", 0.0, 0.0, 0.0], ["As", 0.5, 0.5, 0.0], ["Te", 0.0, 0.32, -1.625], ["Te", 0.5, 0.8513, -1.54], ["Te", 0.5, 0.1487, 1.54], ["Te", 0.0, 0.68, 1.625]], "relaxed_in": "r²SCAN+rVV10"}, "bulk_crystal": {"cell": {"a": 13.117, "b": 4.089, "c": 6.943, "beta": 122.54}, "sites": [["Pt", "2a", 0, 0, 0], ["As", "2d", 0, 0.5, 0.5], ["Te", "4i", 0.1442, 0, 0.8254], ["Te", "4i", 0.3687, 0, 0.716]], "relaxed_in": "r²SCAN+rVV10", "starting_structure": "a calculated one from the Alexandria database"}}, "ground_state": {"method": "r²SCAN+rVV10", "program": "dft", "energy_above_hull_meV_per_atom": 85, "magnetic_order": "none"}, "notes_on_the_results": {"notes": ["By an estimate from runs of rigid layers, the crystal would gain 0.9 meV/Å² by sliding its layers to another stacking."]}, "run_times": {"this_property": ["r²SCAN+rVV10 single point, 14 runs (6 atoms): from 17 s (112 k-points, spin-polarised, cell with vacuum) to 32 s (1,344 k-points) on 16 vCPUs (AMD EPYC), summing to 6.2 min.", "r²SCAN+rVV10 single point, 2 runs (6 atoms, cell with vacuum): 22 s (126 k-points) and 25 s (112 k-points) on 4 vCPUs (AMD EPYC).", "r²SCAN+rVV10 relaxation in a fixed cell, 6 runs (6 atoms, 112 k-points, cell with vacuum): from 11 s to 19 s (both of those: 5 steps) on 16 vCPUs (AMD EPYC), summing to 88 s.", "r²SCAN+rVV10 single point with band energies (6 atoms, 126 k-points, bands at 150 k-points, cell with vacuum): 12 s on 16 vCPUs (AMD EPYC).", "Together these used 2.1 vCPU-hours."]}}